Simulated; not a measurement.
{"formula": "Y2Co5Ge4", "space_group": "Fmmm", "property": "altermagnetism and spin splitting", "method": {"name": "r²SCAN", "program": "dft", "known_error": "Its classing of a given order agreed with a second analysis for all 137 antiferromagnets in our tests, so it is as sure as the calculated order and structure."}, "notes": ["The remaining notes are on the crystal's structure and ground state.", "r²SCAN puts the magnetic metals Cr, Fe and Co too low in energy beside many of their compounds, so one that has been made can seem unstable, most of all where that element is among its competing phases.", "r²SCAN can give a metal moments that are too large, or that the real one lacks, and can choose the wrong order."], "caution": "The crystal's structure or ground state is in some doubt; see the notes after the results.", "structure": {"cell": {"a": 5.469, "b": 9.454, "c": 13.368}, "sites": [["Y", "8i", 0, 0, 0.3654], ["Co", "4a", 0, 0, 0], ["Co", "8e", 0.25, 0.25, 0], ["Co", "8f", 0.25, 0.25, 0.25], ["Ge", "16m", 0, 0.1472, 0.1349]], "relaxed_in": "r²SCAN", "starting_structure": "a calculated one from the Alexandria database"}, "values": {"is_altermagnet": false, "largest_spin_moment_within_a_sphere_μB": 1.54}, "ground_state": {"method": "r²SCAN", "program": "dft", "energy_above_hull_meV_per_atom": 139, "magnetic_order": "antiferromagnetic", "kind_of_order_is_decided_in_this_method": false}, "notes_on_the_results": {"notes": ["In the calculated order, spins are opposed in half of the Co1–Co2 pairs at 2.73 Å and in all of the Co2–Co2 pairs at 2.73 Å. An element's sites are numbered as they come in the structure. The real crystal's pattern can be another.", "It isn't an altermagnet, since a translation takes one spin's atoms to the other's, which makes the two spins' bands the same at every k-point. None of the orders that were searched is one.", "The remaining notes are on the crystal's structure and ground state.", "The magnetic order is undecided, since the lowest states are too close to rank with confidence."]}}